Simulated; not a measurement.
{"formula": "ZrTaFe", "space_group": "Imma", "property": "relaxed structure and formation energy", "method": {"name": "r²SCAN", "program": "dft", "known_error": "On magnetic metals in our tests, it missed measured formation enthalpies by 0.08 eV per atom and volumes by 2% on average. Its competing phases and elements may have used any of our builds. Put on one zero, their energies agreed within 0.13 meV per atom in nine of ten, but about one magnetic run in fifty ended in another state."}, "notes": ["A learned potential took the relaxation's first steps, and DFT finished it. No distortion of lower symmetry was looked for, except any that an order of spins or orbitals brings, so the crystal may be unstable against one.", "The values with spin–orbit coupling rest on a further run, with no atom moved and the spins started along c. All the others leave it out.", "The hull is built from a list of measured and predicted phases of these elements, in the same method. Most of those were relaxed by a learned potential and then loosely by DFT, which in a few left the potential's cell as it was.", "In our tests the cohesive energies of 22 transition metals missed by 0.4 eV per atom on average, and a compound carries its elements' errors in proportion.", "The states at the Fermi level are averaged over about 0.1 eV.", "The formation energy is relative to ω-Zr (lower in r²SCAN than its usual form), bcc Ta and ferromagnetic bcc Fe.", "r²SCAN puts the magnetic metals Cr, Fe and Co too low in energy beside many of their compounds, so one that has been made can seem unstable, most of all where that element is among its competing phases. In our tests, the formation energies of CoSb, Co₂P, Zr₂Co, HfCo₂, FeGe, FeSi and Cr₃Si lay about 0.1 to 0.2 eV per atom above measured ones, but those of Pt's alloys with Cr or Fe (CrPt₃, FePt, FePt₃ and Fe₃Pt) lay about as far below.", "r²SCAN can give a metal moments that are too large, or that the real one lacks, and can choose the wrong order."], "structure": {"cell": {"a": 5.249, "b": 5.444, "c": 7.309}, "sites": [["Zr", "4e", 0, 0.25, 0.6203], ["Ta", "4a", 0, 0, 0], ["Fe", "4c", 0.25, 0.25, 0.25]], "relaxed_in": "r²SCAN", "before_relaxation": {"source": "a calculated one from the Open Quantum Materials Database", "space_group": "Imma", "cell": {"a": 5.354, "b": 5.531, "c": 6.917}, "sites": [["Zr", "4e", 0, 0.25, 0.6114], ["Ta", "4a", 0, 0, 0], ["Fe", "4c", 0.25, 0.25, 0.25]]}}, "values": {"formation_energy_eV_per_atom": -0.059, "energy_above_hull_meV_per_atom": 44, "cohesive_energy_eV_per_atom": 6.16, "band_gap_eV": 0.0, "states_at_fermi_level_per_eV_per_atom": 0.58, "unenhanced_sommerfeld_coefficient_mJ_per_K2_per_mol_of_atoms": 1.38, "density_g_per_cm3": 10.43, "volume_Å3_per_atom": 17.4, "magnetic_order": "antiferromagnetic", "kind_of_order_is_decided_in_this_method": true, "net_moment_μB_per_formula_unit": 0.0, "formation_energy_with_spin_orbit_eV_per_atom": -0.065, "band_gap_with_spin_orbit_eV": 0.0, "states_at_fermi_level_with_spin_orbit_per_eV_per_atom": 0.59, "dimensions_of_bonding": 3, "is_polar": false, "nearest_neighbours_Å": {"Fe–Fe": 2.62, "Ta–Fe": 2.63, "Zr–Fe": 3.01}, "neighbours": {"Zr": "6 Fe (2 at 3.01 and 4 at 3.17 Å), 6 Ta (4 at 3.08 and 2 at 3.09 Å) and 4 Zr at 3.24 Å", "Ta": "4 Fe at 2.63 Å, 2 Ta at 2.72 Å and 6 Zr (4 at 3.08 and 2 at 3.09 Å) [icosahedron]", "Fe": "2 Fe at 2.62 Å, 4 Ta at 2.63 Å and 6 Zr (2 at 3.01 and 4 at 3.17 Å) [icosahedron]"}, "lowest_mixture_of_other_formulas": [{"formula": "ZrFe2", "space_group": "Fd-3m", "share_of_atoms": 0.5, "formation_energy_eV_per_atom": -0.199, "structure_is_from": "the Materials Project"}, {"formula": "Ta", "space_group": "P-42_1m", "share_of_atoms": 0.333, "formation_energy_eV_per_atom": -0.01, "lies_below_the_elements_reference": true, "structure_is_from": "the Materials Project"}, {"formula": "Zr", "share_of_atoms": 0.167}], "energy_above_that_mixture_meV_per_atom": 44}, "notes_on_the_results": {"notes": ["Another structure of this formula, one built by analogy with a form of ZrVFe, in space group Amm2, lies 26 meV per atom above the crystal.", "The relaxed crystal is itself among the listed phases, one from OQMD."]}, "run_times": {"relaxation_and_ground_state": ["The learned potential PET-OMat, first guess at the structure, which DFT may not use (6 atoms): 8 s on 4 vCPUs (Intel Xeon).", "r²SCAN single point, 6 runs (6 atoms): from 8 s (96 k-points, spin-polarised) to 26 s (432 k-points, spin-polarised, light settings) on 4 vCPUs (AMD EPYC), summing to 95 s.", "r²SCAN single point, 14 runs (spin-polarised): from 10 s (12 atoms, 216 k-points, light settings) to 34 s (24 atoms, 128 k-points, light settings) on 16 vCPUs (AMD EPYC), summing to 4.4 min.", "r²SCAN relaxation, 3 runs (spin-polarised): from 16 s (6 atoms, 7×7×7 k-mesh, 9 steps) to 34 s (12 atoms, 200 k-points, 7 steps) on 16 vCPUs (AMD EPYC), summing to 81 s.", "r²SCAN single point, 2 runs (6 atoms, spin-polarised, light settings): 32 s (7×7×7 k-mesh) and 35 s (384 k-points) on 4 vCPUs (AMD EPYC).", "r²SCAN single point with band energies (12 atoms, 420 k-points, bands at 205 k-points, spin-polarised): 32 s on 16 vCPUs (AMD EPYC).", "r²SCAN single point with density of states (12 atoms, 96 k-points, 768-point k-mesh for the density of states, spin-polarised): 23 s on 16 vCPUs (AMD EPYC).", "r²SCAN+SOC single point with density of states (12 atoms, 96 k-points, 768-point k-mesh for the density of states): 69 s on 16 vCPUs (AMD EPYC).", "Together these used 2.3 vCPU-hours."]}}